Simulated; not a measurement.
{"formula": "Mg2NbPd3", "space_group": "P4/mmm", "property": "optical response and colour of a metal", "method": {"name": "r²SCAN", "program": "dft", "known_error": "In our tests on 21 metals, its reflectance near 633 nm missed the measured one by 4 percentage points in the median, but by 19 to 28 in copper, TiN and AuAl₂, and in an earlier test by 38 in VN."}, "notes": ["The spectrum is that of independent particles, without local fields or spin–orbit coupling. The free electrons' damping isn't calculated, but taken as 0.1 eV. The transitions between bands are smeared by 0.1 eV, and their lifetimes, which would smooth peaks and dips, are left out.", "A reflectance is a flat surface's at normal incidence, and the colour is that of its mirror reflection in daylight. They and ε are means over polarisations. The film is free-standing and has that mean ε, and the sunlight is AM1.5G. The sphere is far smaller than the wavelength, and a value for a range is a mean over photon energy. The dip is the lowest clear local minimum from 390 to 750 nm, and its place is only rough.", "The lowest plasmon is taken as the first energy at which ε₁ rises through zero with an ε₂ under 2, or under 5 if that zero is sharp. The strongest peak of energy loss can lie far higher. Over 8 eV ε₁ often grazes zero, so the plasmon can be many eV wide, and another zero could have counted. Its energy hasn't been tested against measurement."], "structure": {"cell": {"a": 2.934, "c": 10.976}, "sites": [["Mg", "2g", 0, 0, 0.3386], ["Nb", "1a", 0, 0, 0], ["Pd", "1d", 0.5, 0.5, 0.5], ["Pd", "2h", 0.5, 0.5, 0.1756]], "relaxed_in": "r²SCAN", "starting_structure": "a calculated one from the Alexandria database"}, "values": {"unscreened_plasma_energy_of_free_electrons_eV": 5.26, "polarisation_of_plasmon_and_onset": "none, as they are those of the mean ε", "lowest_plasmon_eV": 10.09, "interband_onset_eV": null, "reflectance_percent": {"450 nm": 57, "550 nm": 57, "633 nm": 67, "650 nm": 67}, "permittivity_at_633_nm": {"ε1": -11, "ε2": 16}, "dip_in_reflectance": {"wavelength_nm": 510, "reflectance_percent": 51}, "interband_ε2": {"0.5 eV": 69, "0.75 eV": 53, "1 eV": 41, "1.25 eV": 30, "1.5 eV": 27, "2 eV": 15, "3 eV": 11, "5 eV": 7.4}, "plasmonic_quality_−ε1/ε2_at_633_nm": 0.65, "colour_CIELAB": {"L*": 81, "a*": 8, "b*": 3, "C*": 8}, "sunlight_absorbed_by_an_opaque_piece_percent": 34, "daylight_through_a_10_nm_film_percent": 30, "width_of_hyperbolic_range_eV": 0.0, "absorption_of_a_small_sphere_in_water_um2_per_um3": {"400 to 700 nm": 19, "700 to 1350 nm": 4.2}, "mean_interband_ε2_from_800_to_2500_nm": 42}, "ground_state": {"method": "r²SCAN", "program": "dft", "energy_above_hull_meV_per_atom": 36, "magnetic_order": "none"}, "notes_on_the_results": {"notes": ["The free electrons' plasma energy is 5.26 eV (5.2 across c and 5.3 along c). With the transitions between bands, the lowest plasmon lies at 10.09 eV, where the mean ε₁ rises through zero and ε₂, with the free electrons' part, is 1.7.", "The mean ε₂ of the transitions between bands is already over 1 at 0.3 eV, the lowest energy that is looked at, so no onset is given. A clear window, in which it stays under 1 just above the plasmon, is looked for only where the plasmon lies under 5 eV.", "At 633 nm, by axis, ε is −8.7 + 18i across c and −14 + 13i along c. Depending on the polarisation, it reflects 63% across c and 73% along c, a contrast of 10 points.", "The absorption of a small sphere of it in water has no strong, clear peak between 0.5 and 5 eV, but rises to 70 μm² per μm³ by 5 eV. The sphere's plasmon needs ε₁ near −3.5 and a small ε₂.", "From 4.44 eV to 4.73 eV, ε₁ is negative for one polarisation and positive for another. But to count as hyperbolic it has to be larger in size than ε₂ in both, and no such range is 0.05 eV wide. Within that stretch it comes nearest at 4.56 eV, where ε is −2.5 + 7.8i across c and 0.35 + 8.0i along c."]}, "run_times": {"this_property": ["r²SCAN single point with independent-particle optics (6 atoms, 676 k-points, 338-point k-mesh for the optics, 95 bands, k·p interpolation between the k-points): 53 s on 4 vCPUs (AMD EPYC)."]}}